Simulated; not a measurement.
{"formula": "ZnMnIn4S8", "space_group": "Cm", "property": "magnetic ground state among collinear orders", "method": {"name": "r²SCAN+rVV10", "program": "dft", "known_error": "On insulators without a U in our tests, it told rightly whether a magnet has a net moment or is an antiferromagnet in 124 of 135, missed measured ordered moments by 0.4 μB on average, and gave an order to 9 of 22 that really have none. Its competing phases and elements may have used one too. Put on one zero, their energies agreed within 0.13 meV per atom in nine of ten, but about one magnetic run in fifty ended in another state."}, "notes": ["The moments are spins alone, and a site's is that within a sphere whose radius is about 0.4 of its atom's shortest bond.", "Without a U, the gap in r²SCAN+rVV10 of a compound with moments on an open d shell can be several times too narrow."], "caution": "Some of these results are doubtful; see the notes after them.", "values": {"magnetic_order": "antiferromagnetic", "kind_of_order_is_decided_in_this_method": true, "net_moment_μB_per_formula_unit": 0.0, "site_moments_μB": {"Mn": [4.33, -4.33]}, "list_of_orders": [{"order": "the ground state's order (spins opposed in all of the Mn–Mn pairs at 3.88 Å, none at 6.71 Å and half at 12.65 Å)", "energy_meV_per_magnetic_atom": -8.6}, {"order": "spins opposed in none of the Mn–Mn pairs at 3.88 Å, all at 6.71 Å and all at 12.65 Å", "energy_meV_per_magnetic_atom": -6.0}, {"order": "spins opposed in none of the Mn–Mn pairs at 3.88 Å, all at 6.71 Å and none at 12.65 Å", "energy_meV_per_magnetic_atom": -6.0}, {"order": "spins opposed in all of the Mn–Mn pairs at 3.88 Å, all at 6.71 Å and half at 12.65 Å", "energy_meV_per_magnetic_atom": -5.1}, {"order": "parallel spins", "energy_meV_per_magnetic_atom": 0}]}, "structure": {"cell": {"a": 24.998, "b": 3.879, "c": 6.701, "beta": 95.28}, "sites": [["Zn", "2a", 0, 0, 0], ["Mn", "2a", 0.1474, 0, 0.3855], ["In", "2a", 0.3007, 0, 0.7715], ["In", "2a", 0.4986, 0, 0.5113], ["In", "2a", 0.6453, 0, 0.8917], ["In", "2a", 0.7997, 0, 0.2678], ["S", "2a", 0.0945, 0, 0.0434], ["S", "2a", 0.2037, 0, 0.7354], ["S", "2a", 0.344, 0, 0.4513], ["S", "2a", 0.4657, 0, 0.8435], ["S", "2a", 0.5982, 0, 0.5323], ["S", "2a", 0.7033, 0, 0.2445], ["S", "2a", 0.8449, 0, 0.9515], ["S", "2a", 0.9632, 0, 0.3121]], "relaxed_in": "r²SCAN+rVV10", "starting_structure": "a calculated one from the Materials Project"}, "ground_state": {"method": "r²SCAN+rVV10", "program": "dft", "energy_above_hull_meV_per_atom": 37}, "notes_on_the_results": {"notes": ["By their coarse meshes of k-points, the list's energies can be several meV off.", "Spins are opposed in all of the Mn–Mn pairs at 3.88 Å. The spins form alternating (110) layers, 3.8 Å apart.", "This is the lowest state found from six collinear starts. The list's distances and energies, per Mn, are from rougher runs with fewer k-points, on the structure relaxed from parallel spins. With the two compared states relaxed and with the full k-points, this state lies 9.1 meV per Mn below parallel spins. The list leaves out further states, from −0.1 up."]}}